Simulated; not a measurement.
{"formula": "TaMoIr6", "space_group": "P4/mmm", "property": "optical response and colour of a metal", "method": {"name": "r²SCAN", "program": "dft", "known_error": "In our tests on 21 metals, its reflectance near 633 nm missed the measured one by 4 percentage points in the median, but by 19 to 28 in copper, TiN and AuAl₂, and in an earlier test by 38 in VN."}, "notes": ["The spectrum is that of independent particles, without local fields or spin–orbit coupling. The free electrons' damping isn't calculated, but taken as 0.1 eV. The transitions between bands are smeared by 0.1 eV, and their lifetimes, which would smooth peaks and dips, are left out.", "A reflectance is a flat surface's at normal incidence, and the colour is that of its mirror reflection in daylight. They and ε are means over polarisations. The film is free-standing and has that mean ε, and the sunlight is AM1.5G. The sphere is far smaller than the wavelength, and a value for a range is a mean over photon energy.", "The lowest plasmon is taken as the first energy at which ε₁ rises through zero with an ε₂ under 2, or under 5 if that zero is sharp."], "values": {"unscreened_plasma_energy_of_free_electrons_eV": 5.52, "polarisation_of_plasmon_and_onset": "none, as they are those of the mean ε", "lowest_plasmon_eV": null, "interband_onset_eV": null, "reflectance_percent": {"450 nm": 64, "550 nm": 62, "633 nm": 63, "650 nm": 63}, "permittivity_at_633_nm": {"ε1": 6.8, "ε2": 42}, "interband_ε2": {"0.5 eV": 24, "0.75 eV": 44, "1 eV": 47, "1.25 eV": 51, "1.5 eV": 44, "2 eV": 41, "3 eV": 31, "5 eV": 13}, "colour_CIELAB": {"L*": 83, "a*": 0, "b*": -1, "C*": 1}, "sunlight_absorbed_by_an_opaque_piece_percent": 36, "daylight_through_a_10_nm_film_percent": 9, "width_of_hyperbolic_range_eV": 0.0, "absorption_of_a_small_sphere_in_water_um2_per_um3": {"400 to 700 nm": 6.8, "700 to 1350 nm": 2.7}, "mean_interband_ε2_from_800_to_2500_nm": 44}, "structure": {"cell": {"a": 5.492, "c": 3.879}, "sites": [["Ta", "1a", 0, 0, 0], ["Mo", "1c", 0.5, 0.5, 0], ["Ir", "2f", 0, 0.5, 0], ["Ir", "4k", 0.2539, 0.2539, 0.5]], "relaxed_in": "r²SCAN", "starting_structure": "a calculated one from the Alexandria database"}, "ground_state": {"method": "r²SCAN", "program": "dft", "energy_above_hull_meV_per_atom": 40, "magnetic_order": "none"}, "notes_on_the_results": {"notes": ["The mean ε₁ first rises through zero at 0.66 eV, but with an ε₂ of 44 that is too damped to count as a plasmon. The mean ε has no plasmon up to 24 eV.", "Up to 8 eV, the mean ε₂ of the transitions between bands has a local peak of 52 at 1.2 eV. It is already over 1 at 0.3 eV, the lowest energy that is looked at, so no onset is given.", "The absorption of a small sphere of it in water has no strong, clear peak between 0.5 and 5 eV, but rises to 34 μm² per μm³ by 5 eV. The sphere's plasmon needs ε₁ near −3.5 and a small ε₂.", "From 2.33 eV to 2.68 eV, ε₁ is negative for one polarisation and positive for another. But to count as hyperbolic it has to be larger in size than ε₂ in both, and no such range is 0.05 eV wide. Within that stretch it comes nearest at 2.45 eV, where ε is 3.4 + 41i across c and −3.7 + 41i along c."]}, "run_times": {"this_property": ["r²SCAN single point with independent-particle optics (8 atoms, 504 k-points, 252-point k-mesh for the optics, 145 bands, k·p interpolation between the k-points): 5.5 min on 4 vCPUs (Intel Xeon)."]}}